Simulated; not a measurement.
{"formula": "PdF4", "space_group": "P2_12_12_1", "property": "refractive index and optical absorption", "method": {"name": "r²SCAN by independent particles, moved to HSE06's gap, without excitons, local fields, phonons or spin–orbit coupling", "program": "dft", "known_error": "In our tests on 54 crystals with direct gaps over 1.2 eV, it missed the refractive index measured below the gap by 3% on average, while Abbe numbers were about a quarter too high, and absorption near the edge was often only half the measured."}, "notes": ["If this gap lies between the filled and the empty d levels of Pd, excitations within that shell can absorb light far below it.", "The onsets share the error of HSE06's gap. We have no test on such crystals, and in our tests on nine compounds of Pd, Pt or Ir without moments, none an oxide, fluoride or chloride, HSE06 missed the measured gap by 0.3 eV on average, either way."], "caution": "Some of these results are doubtful; see the notes after them.", "structure": {"cell": {"a": 4.908, "b": 5.461, "c": 9.118}, "sites": [["Pd", "4a", 0.1587, 0.1314, 0.121], ["F", "4a", 0.031, 0.8717, 0.7352], ["F", "4a", 0.0158, 0.8425, 0.2219], ["F", "4a", 0.1822, 0.0839, 0.4911], ["F", "4a", 0.1811, 0.608, 0.5068]], "relaxed_in": "r²SCAN", "starting_structure": "a calculated one from the Open Quantum Materials Database"}, "values": {"refractive_index_at_long_wavelengths": 2.05, "electronic_permittivity": 4.19, "refractive_index_at_589_nm": 2.17, "refractive_index_at_589_nm_by_polarisation": {"along a": 2.18, "along b": 2.11, "along c": 2.23}, "birefringence_at_long_wavelengths": 0.083, "birefringence_at_589_nm": 0.113, "abbe_number": 8.5, "onset_of_direct_absorption_at_1_per_μm_eV": 2.79, "onset_above_band_gap_eV": 0.02, "onset_of_direct_absorption_at_10_per_μm_eV": 3.37, "direct_absorption_at_589_nm_per_μm": 0, "efficiency_of_an_ideal_solar_cell_0.5_μm_thick_by_direct_absorption_percent": 7.1}, "ground_state": {"method": "r²SCAN", "program": "dft", "energy_above_hull_meV_per_atom": 47, "magnetic_order": "none"}, "notes_on_the_results": {"notes": ["Every transition is moved up by 1.71 eV, which makes the least direct gap 2.77 eV, as in HSE06. That is also its band gap.", "The transition across r²SCAN's least direct gap, at Γ, is weak: its Kane energy 2|p|²/m is 0.04 eV, as a mean over polarisations (0.00 along a, 0.00 along b and 0.11 along c). No transition at that point up to 3.0 eV higher has a mean Kane energy of 1 eV.", "Some polarisation reaches 1 per μm at 2.77 eV, and at 2.93 eV all of them do, a spread of 0.16 eV. By axis, it is first reached at 2.86 eV along a, 2.93 eV along b and 2.77 eV along c.", "Up to 10 eV, the mean ε₂, smoothed by 0.1 eV, has peaks of 2.6 at 3.9 eV, 4.1 at 4.9 eV and 7.9 at 6.9 eV.", "Sunlight (AM1.5G) offers 3.4 mA/cm² above the band gap of 2.77 eV, of which a film 500 nm thick on a mirror, with no reflection at its front, absorbs 3.1. With only the radiative loss of a perfect absorber with that gap, a film's efficiency would be 7.1%. That is as uncertain as the absorption near the edge.", "The shift exceeds the gap that it corrects, so the strength of the absorption near the edge is uncertain.", "The remaining notes are on the crystal's structure and ground state.", "The crystal lies 47 meV per atom above another structure of this formula, one from the Materials Project in space group I4_1md.", "In our tests on compounds of Rh, Ir, Pd, Pt or Au with oxygen or a halogen, so narrow a gap in r²SCAN was typically 45 to 65% narrower than HSE06's, which may itself be too wide."]}, "run_times": {"this_property": ["HSE06 single point (20 atoms, 64 k-points): 52 s on 16 vCPUs (Intel Xeon).", "r²SCAN single point with independent-particle optics (20 atoms, 90 k-points, 168 bands, k·p interpolation between the k-points): 1.8 min on 4 vCPUs (Intel Xeon).", "r²SCAN single point with independent-particle optics (20 atoms, 90 k-points, 1 k-point for the optics, 46 empty bands): 50 s on 4 vCPUs (Intel Xeon).", "Together these used 24 vCPU-minutes."]}}